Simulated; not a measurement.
{"fragment": "SiHI2", "formula": "SiHI2", "face": "CsCl-type RuSi(110)", "about": "Part of a network of reactions for the thermal atomic layer deposition of RuSi on itself. The slab was cut from the crystal at rev-vdW-DF2's lattice (a = 2.931 Å), and is 6.3 Å thick, with its lowest 50% of atoms held and Ru and Si outermost. In rev-vdW-DF2 it had the lowest surface energy of 8 endings of 5 low-index faces that aren't polar, each in its smallest cell, at chemical potentials midway between those of the film's equilibria with its two neighbouring solids. In rev-vdW-DF2's tests of this slab with Cl, CO and an adatom, a finer k-mesh than the energies' moved an energy of adsorption by up to 0.03 eV (1.5%), a wider cell (where the site was the same) by 0.02 eV (1.1%), and more held layers by 0.04 eV (2.2%), where the percentages are of those energies' mean size. The film is taken to be this form of the crystal, though it may grow in another, or be amorphous.", "method": "Plane-wave PAW DFT. rev-vdW-DF2 made the structures and vibrations, from starts that learned potentials proposed, and r²SCAN+rVV10, optB88-vdW and RPBE are single points on those structures. optB88-vdW is close kin to rev-vdW-DF2, so their agreement shows little, and RPBE has no dispersion, so it binds large fragments too weakly. A star marks what is adsorbed. Each fragment is alone in its cell on a clean face, where a film that grows is crowded and rough. Energies are electronic, with no zero-point energy unless they say so. The slab is Ru32Si32, with its lowest 32 atoms held, in a cell of 0.97 nm² by 22.5 Å, with a dipole correction. Its k-mesh is 2×2 shifted for structures and 3×3 for energies, which are extrapolated from a Gaussian smearing of 0.2 eV. Each energy had a search for lower electronic states. rev-vdW-DF2's also tested for a magnet, and the other methods have spin only where it found one. Free molecules and solids were relaxed in rev-vdW-DF2 too, in cells and meshes of their own, and each method has one cutoff for them and the slab. Atoms count as bonded within 1.22 times the sum of their covalent radii plus 0.1 Å, and hollows of different stacking aren't told apart. Wavenumbers are with the slab held still, so by the reduced mass the stretch of a bond to one of its atoms is too low, by up to about half where that atom is much the lighter.", "search": "The learned potential PET-MAD relaxed 112 starts, which were made by docking it at random sites. It then tried 64 changes to the lowest. Another learned potential relaxed 144 more starts. DFT relaxed 4 of the proposed structures.", "known_errors": ["Against 9 binding energies of H, O and small molecules on Ru, Rh and Ir, derived from measurements, the mean absolute error was 0.33 eV (29% of the mean size) in rev-vdW-DF2, 0.49 (43%) in r²SCAN+rVV10, 0.33 (29%) in optB88-vdW and 0.29 (25%) in RPBE. In rev-vdW-DF2, all of them were too strong. RPBE's error is mostly that of NH₃ and two alkanes, which it binds too weakly or not at all. In rev-vdW-DF2, 7 differences between them of over 0.2 eV (0.61 on average) were 25% off, and 100% had the right sign. So rev-vdW-DF2 missed our pass mark (0.2 eV and 25%, with differences under 50% off and 85% right in sign). Trends between faces are barely tested. No measured case had a halogen, a precursor or a large ligand, or was on Mo or a compound.", "A random 75 early fragments were searched again, about three times as hard and from another seed. In rev-vdW-DF2 that found a state over 0.1 eV lower (3% of a mean formation energy) in 6 of them, by at most 0.8 eV. The larger ones among them had had about 50 to 65 starts on PET-MAD, where later ones have 112."], "first_starts_that_became_something_else_on_PET-MAD": {"SiHI* + I*": 16, "SiI2* + H*": 7, "SiH* + 2 I*": 6, "SiI* + H* + I*": 4}, "formation_energy_eV": {"reaction": "2 HI(g) + SiH4(g) → SiHI2* + 2.5 H2(g)", "rev-vdW-DF2": -3.5, "r²SCAN+rVV10": -3.64, "optB88-vdW": -3.44, "RPBE": -2.15, "range": "1.49 eV, 47% of their mean size (0.20 eV without RPBE)", "signs": "agree"}, "in_rev-vdW-DF2": {"bonded": "I to 1 Ru (×2); Si to 1 Ru", "bonds_to_the_slab_Å": {"I1–Ru(s)": [2.83], "Si2–Ru(s)": [2.32], "I4–Ru(s)": [2.82]}, "own_bonds_Å": {"I1–Si2": 2.62, "Si2–H3": 1.5, "Si2–I4": 2.71}, "bader_charge_e": 0.06, "bader_charges_e": {"I1": -0.33, "Si2": 1.31, "H3": -0.62, "I4": -0.3}, "work_function_eV": {"clean": 5.14, "with_it": 4.72}, "d_band_centre_of_the_bonded_atoms_when_clean_eV": -1.33, "largest_move_of_a_slab_atom_Å": 0.17, "wavenumbers_cm-1": "35 45 60 79 90 100 205 244 317 618 629 2088", "poses_and_their_eV_above_it_on_the_structures_mesh": [["I to 1 Ru (×2); Si to 1 Ru", 0.0], ["Si to 2 Ru; H to 1 Ru", 0.38]], "structure_Å": "I1 0.00 0.00 2.78; Si2 1.06 2.32 2.20; H3 1.77 2.63 3.49; I4 -1.02 4.00 2.65; Ru(s) 0.02 -0.29 -0.04; Ru(s) 1.67 2.14 -0.03; Ru(s) -1.66 4.51 -0.04"}, "run_times": ["a search for a fragment's poses with the learned potential PET-MAD (68 atoms): 401 s on 16 vCPUs (AMD EPYC).", "relaxations with a learned potential, and not DFT (68 atoms): 17 s on one shared H100.", "rev-vdW-DF2 relaxation of a slab, 5 runs (64 to 68 atoms): 22 to 137 s each on 16 vCPUs (AMD EPYC).", "rev-vdW-DF2 single point on a slab, with a search for lower electronic states, 3 runs (64 to 68 atoms): 13 to 166 s each on 16 vCPUs (AMD EPYC).", "r²SCAN+rVV10 single point on a slab, with a search for lower electronic states, 2 runs (64 to 68 atoms): 57 to 101 s each on 16 vCPUs (AMD EPYC).", "optB88-vdW single point on a slab, with a search for lower electronic states, 2 runs (64 to 68 atoms): 25 to 31 s each on 16 vCPUs (AMD EPYC).", "RPBE single point on a slab, with a search for lower electronic states, 2 runs (64 to 68 atoms): 15 to 24 s each on 16 vCPUs (AMD EPYC).", "rev-vdW-DF2 force constants of an adsorbate by finite differences in the DFT code (68 atoms): 249 s on 16 vCPUs (AMD EPYC)."]}